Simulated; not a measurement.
{"formula": "CaTiPd6", "space_group": "P4/mmm", "property": "electric field gradients and quadrupole couplings", "method": {"name": "r²SCAN", "program": "our DFT code", "known_error": "In our tests on 74 crystals, 83 quadrupole couplings of various elements lay typically 10% from the measured ones, and within 25% four times in five, though small ones can be far off."}, "notes": ["The gradients are for atoms at rest. Vzz is the tensor's principal value of largest size. A coupling is the size of eQVzz/h, for the isotope's tabulated quadrupole moment Q (Stone, IAEA, INDC(NDS)-0833, 2021). A site's number counts its element's sites in the structure's order."], "caution": "Some of these results are doubtful; see the notes after them.", "values": {"sites": {"Ca": {"Vzz_1e21_V_per_m2": 0.33, "asymmetry": 0.0, "isotope": "43Ca", "quadrupole_coupling_size_MHz": 0.323, "highest_NQR_line_MHz": 0.069}, "Ti": {"Vzz_1e21_V_per_m2": -0.31, "asymmetry": 0.0, "Vzz_axis": "along c", "isotope": "49Ti", "quadrupole_coupling_size_MHz": 1.86, "highest_NQR_line_MHz": 0.399}, "Pd1": {"Vzz_1e21_V_per_m2": -9.53, "asymmetry": 0.0, "isotope": "105Pd", "quadrupole_coupling_size_MHz": 152, "highest_NQR_line_MHz": 45.6}, "Pd2": {"Vzz_1e21_V_per_m2": -6.58, "asymmetry": 0.0, "isotope": "105Pd", "quadrupole_coupling_size_MHz": 105, "highest_NQR_line_MHz": 31.5}, "Pd3": {"Vzz_1e21_V_per_m2": -9.25, "asymmetry": 0.13, "isotope": "105Pd", "quadrupole_coupling_size_MHz": 148, "highest_NQR_line_MHz": 44.1}}}, "structure": {"cell": {"a": 4, "c": 7.959}, "sites": [["Ca", "1a", 0, 0, 0], ["Ti", "1b", 0, 0, 0.5], ["Pd", "1c", 0.5, 0.5, 0], ["Pd", "1d", 0.5, 0.5, 0.5], ["Pd", "4i", 0, 0.5, 0.2702]], "relaxed_in": "r²SCAN", "starting_structure": "a calculated one, made by putting other elements into a structure from the Materials Project or the Crystallography Open Database and relaxing it with the learned potential PET-OMat"}, "ground_state": {"method": "r²SCAN", "program": "our DFT code", "energy_above_hull_meV_per_atom": 16, "magnetic_order": "none"}, "notes_on_the_results": {"notes": ["The gradient at Pd1, Pd2 and Pd3 is what is left of large parts that cancel. In our repeats of gradients over 0.3 × 10²¹ V/m² that passed our other checks, our DFT code's and VASP's sizes differed by over a quarter at 3 of 36 sites of Pd and 12 of 55 of Pt.", "At Ca, Pd1, Pd2 and Pd3, a coarser mesh of k-points may change the gradient by up to a quarter, or by 0.04 × 10²¹ V/m² where it is small."]}, "run_times": {"this_property": ["Our DFT code, r²SCAN single point with electric field gradients (8 atoms, 3,150 k-points): 13 s on 16 vCPUs (AMD EPYC).", "Our DFT code, r²SCAN single point with electric field gradients (8 atoms, 1,440 k-points): 23 s on 4 vCPUs (AMD EPYC).", "Together these used 5.0 vCPU-minutes."]}}